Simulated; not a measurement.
{"formula": "AlRhO4", "space_group": "I4_1md", "property": "magnetic ground state among collinear orders", "method": {"name": "r²SCAN", "program": "dft", "known_error": "On oxides and halides that come out as metals without a U in our tests, it told rightly whether a magnet has a net moment or is an antiferromagnet in 25 of 44, and gave moments to 32 of 38 that have no magnetic order. Its competing phases and elements may have used any of our builds. Put on one zero, their energies agreed within 0.13 meV per atom in nine of ten, but about one magnetic run in fifty ended in another state."}, "notes": ["The moments are spins alone, and a site's is that within a sphere whose radius is about 0.4 of its atom's shortest bond. That holds only a third to three quarters of a 4d or 5d ion's spin.", "A label such as O1 counts that element's sites, in the structure's order.", "Without a U, r²SCAN can turn an insulating oxide or halide with moments into a metal.", "r²SCAN can give a metal moments that are too large, or that the real one lacks, and can choose the wrong order."], "caution": "Some of these results are doubtful; see the notes after them.", "values": {"magnetic_order": "antiferromagnetic", "kind_of_order_is_decided_in_this_method": true, "net_moment_μB_per_formula_unit": 0.0, "site_moments_μB": {"Rh": [0.5, -0.5], "O1": [0.16, -0.16, 0.08, -0.08, 0.02, -0.02], "O2": [0.13, -0.13]}, "list_of_orders": [{"order": "spins opposed in all of the Rh–Rh pairs at 3.46 Å (0.4 μB on Rh)", "energy_meV_per_magnetic_atom": -6.4}, {"order": "the ground state's order (spins opposed in 3/4 of the Rh–Rh pairs at 3.46 Å)", "energy_meV_per_magnetic_atom": -4.1}, {"order": "no moments", "energy_meV_per_magnetic_atom": 0}]}, "structure": {"cell": {"a": 6.265, "c": 5.898}, "sites": [["Al", "4a", 0, 0, 0], ["Rh", "4a", 0, 0, 0.4871], ["O", "8b", 0, 0.1939, 0.7482], ["O", "8b", 0, 0.1989, 0.2347]], "relaxed_in": "r²SCAN", "starting_structure": "a calculated one from the Alexandria database"}, "ground_state": {"method": "r²SCAN", "program": "dft", "energy_above_hull_meV_per_atom": 73}, "notes_on_the_results": {"notes": ["By their coarse meshes of k-points, the list's energies can be several meV off.", "Spins are opposed in 3/4 of the Rh–Rh pairs at 3.46 Å. The spins form (101) layers 1.1 to 3.2 Å apart, two up and two down.", "This is the lowest state found from eight collinear starts. The list's distances and energies, per Rh, are from rougher runs with fewer k-points, on the structure relaxed from parallel spins. With the two compared states relaxed and with the full k-points, this state lies 9.8 meV per Rh below the state without moments. The order that is lowest in the list ends 1.1 meV per Rh above this one.", "The ground state leaves out spin–orbit coupling, which is strong on Rh, and can change or remove the moments, and with them the order and any gap."]}}